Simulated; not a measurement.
{"material": "amorphous Ge₁₉Te₄₃S₃₈", "nominal_atomic_percent": {"Ge": 19.0, "S": 38.0, "Te": 43.0}, "how_its_cells_were_made": "A learned potential (a NEP) cooled 6 melts of about 100 atoms (starting temperature 1200 K) at 0.7 K/ps, under 0.3 GPa, and another, PET-MAD, annealed them. VASP, in r²SCAN+rVV10 without spin, then relaxed each glass's atoms and volume at 0 K. The melts were cooled under a load, which was chosen to bring six trial glasses near their measured densities. So fast a quench leaves more disorder than a real glass has, and the composition may really crystallise or unmix.", "caution": "Some of these results are doubtful; see the notes after them.", "cell": "Number 5 of 6. One cell's values scatter about the glass's.", "atoms_in_the_cell": {"Ge": 19, "S": 38, "Te": 43}, "structure": {"method": "A learned potential's quench, last relaxed in r²SCAN+rVV10 by our DFT code.", "cubic_cell_side_angstrom": 14.676, "positions_angstrom": {"Ge": [[5.04, 1.18, 11.4], [11.77, 4.68, 11.33], [9.16, 13.71, 14.43], [12.42, 0.75, 3.68], [14.1, 6.51, 12.78], [11.64, 0.56, 7.01], [3.52, 2.95, 13.9], [6.22, 1.23, 7.85], [14.64, 5.52, 9.48], [10.47, 2.57, 8.83], [2.36, 3.31, 10.68], [5.02, 2.73, 2.28], [4.04, 3.92, 7.59], [12.76, 6.76, 3.79], [13.63, 3.47, 3.6], [4.53, 14.51, 14.64], [14.48, 6.09, 1.62], [9.93, 1.7, 14.63], [7.44, 3.17, 6.84]], "S": [[11.89, 2.58, 2.52], [9.55, 0.24, 1.63], [8.38, 0.82, 13.26], [4.02, 4.25, 0.96], [2.06, 4.12, 12.75], [5.41, 2.9, 12.74], [13.03, 4.98, 5.12], [0.85, 6.83, 14.51], [5.95, 4.85, 6.84], [12.0, 1.12, 13.96], [3.59, 2.16, 3.89], [2.64, 0.99, 14.53], [12.89, 13.68, 2.38], [2.92, 1.13, 10.7], [3.87, 4.65, 9.72], [9.5, 3.79, 0.5], [0.41, 3.32, 9.64], [8.93, 4.08, 8.28], [6.01, 0.99, 1.27], [12.53, 7.97, 12.57], [12.24, 6.04, 1.72], [13.39, 4.38, 12.83], [6.8, 1.17, 10.03], [12.29, 2.63, 7.53], [13.28, 13.69, 7.07], [11.3, 8.11, 4.69], [6.56, 4.14, 3.12], [9.92, 0.43, 8.46], [0.61, 4.08, 2.22], [0.14, 7.54, 3.31], [5.36, 14.01, 12.61], [4.09, 1.71, 7.42], [14.23, 1.63, 4.72], [10.68, 0.29, 5.03], [10.94, 2.64, 11.01], [12.39, 5.64, 9.39], [0.86, 6.78, 11.08], [1.85, 12.63, 1.59]], "Te": [[7.49, 12.03, 0.79], [3.88, 6.89, 3.87], [11.42, 13.56, 13.04], [14.41, 10.36, 12.48], [3.38, 8.37, 12.8], [9.63, 6.24, 4.5], [6.56, 13.95, 4.38], [1.06, 11.03, 9.18], [6.66, 6.13, 10.72], [8.3, 3.01, 4.29], [0.97, 10.4, 1.99], [9.71, 11.44, 3.73], [13.46, 10.76, 0.38], [3.49, 10.8, 5.76], [4.18, 12.1, 0.93], [8.99, 8.13, 1.18], [7.3, 9.5, 14.21], [8.2, 4.44, 13.17], [3.87, 10.75, 9.26], [1.19, 12.75, 12.05], [14.09, 14.61, 10.99], [6.4, 13.44, 7.02], [0.89, 10.22, 6.43], [5.64, 6.81, 13.23], [8.21, 11.92, 10.57], [10.52, 10.74, 11.48], [8.81, 7.84, 10.65], [7.06, 9.8, 9.11], [12.12, 11.74, 9.4], [10.25, 6.31, 12.76], [9.54, 11.34, 6.51], [3.78, 14.4, 3.67], [11.7, 9.82, 7.52], [0.31, 0.11, 8.39], [7.19, 9.42, 6.08], [4.21, 10.82, 12.04], [1.96, 4.48, 6.13], [4.8, 8.59, 1.95], [2.4, 13.69, 5.85], [4.48, 8.13, 6.31], [1.07, 6.69, 7.44], [7.27, 7.57, 3.35], [12.46, 11.71, 3.68]]}}, "density": {"method": "The volume that VASP's r²SCAN+rVV10 gave after the learned potential's quench.", "known_error": "It was about 4% under the measured density in 32 chalcogenide glasses and films.", "g_per_cm3": 4.25}, "thermal_conductivity": {"method": "Calculated by the harmonic theory of Allen and Feldman, in r²SCAN+rVV10 without spin, by our plane-wave PAW DFT code. That relaxed the cell's atoms again at its volume, to 0.003 eV/Å, and found its force constants by perturbation theory, at 300 eV and Γ. They were interpolated to 4×4×4 wavevectors, with the long-ranged forces of the Born charges. A mode's diffusivity sums its couplings to the others by the heat flux, and we gave that sum's delta function a Gaussian's standard deviation of 0.42 meV, which is four spacings of the lower half of the modes. The modes have Bose–Einstein statistics, and the structure is frozen at every temperature. Anharmonicity, the long free paths of sound waves, any electrons' heat and a film's interfaces are left out.", "known_error": "It usually reads low, and it failed its check on changes. For about 35 chalcogenide glasses and films at room temperature, it gave a median of about 0.75 of the measured value, and 0.6 to 1.15 for eight in ten. Most bulk selenides read about 0.7, as did Ge₂Sb₂Te₅, the best-measured film, while one laboratory's films and two Te-rich glasses mostly read high. It followed the changes among bulk Ge–Ga–Se glasses, but among like tellurides it did worse than assuming none. Other temperatures are unchecked, and many such glasses soften or crystallise below 600 K.", "at_300_k_w_per_m_k": 0.131, "along_x_y_and_z_at_300_k_w_per_m_k": [0.131, 0.111, 0.15], "by_temperature_w_per_m_k": {"100 K": 0.116, "150 K": 0.124, "200 K": 0.127, "250 K": 0.129, "300 K": 0.131, "400 K": 0.132, "500 K": 0.133, "600 K": 0.133}}, "dielectric_response": {"method": "Perturbation theory in r²SCAN+rVV10 by our DFT code, on one shifted k-point, with the ions' part from the harmonic modes at Γ. One soft mode can dominate that part in a cell.", "known_error": "These weren't checked against measurements, and defect levels in a quenched cell's gap can inflate them. In 99 chalcogenide cells the electronic constant was a median 6% above that of a method in VASP, and the static one 9%. In this cell, the program warned that the k-points may be too few for this response.", "electronic_dielectric_constant": 9.32, "static_dielectric_constant": 15.2, "mean_born_charges_e": {"Ge": 2.73, "S": -1.6, "Te": 0.21}}, "notes_on_the_results": {"caution": ["Some or all of this glass's cells have partly unmixed, into domains about as wide as a cell. So the values can depend on the cell's size, and needn't be a uniform glass's. "]}, "run_times": ["r²SCAN+rVV10 relaxation, perturbation theory with a field and Allen–Feldman sums in our DFT code (100 atoms): 834 s on 16 vCPUs (AMD EPYC)."]}